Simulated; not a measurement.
{"material": "amorphous SiO₂/largely crystalline HfO₂ with an oxide layer of 50% Ca and 50% Sn", "family": "dipole layers between amorphous silica and largely crystalline hafnia", "design": {"dopant": "Sn", "codopant": "Ca", "share": 50}, "added_cations_1e14_per_cm2": {"Ca": 3.63, "Sn": 3.63}, "method": "Learned potentials made this structure. NEP89 quenched the two films, and PET-MAD relaxed them, and then, with every mass set to 25 u, melted the middle of the stack at 5000 K, held it at 3200 K for 4.5 ps, cooled it to 1400 K in 9 ps and then to 100 K, and relaxed it. r²SCAN at 500 eV (PAW, Γ point, dipole correction) then relaxed it for up to 12 steps, towards 0.12 eV/Å. Atoms tagged 0 stayed where the potentials put them, and those tagged 2 moved as one body. The undoped stacks' and crystalline oxides' values were calculated beforehand in the DFT code, with the same PAW files. A threshold shift is the vacuum step of a blank, which is the same stack with a layer of HfO₂, less this stack's.", "check_against_measurements": "This method missed its check: for six elements, differences between mean shifts were 0.32 V off, where 0.25 was allowed and predicting no change gives 0.44. That supports a large change's direction, and not its size. The other quantities are unchecked. No measured shift was compared for Ca. No measured shift was compared for Sn.", "limits": "There is no silicon channel, gate metal or fixed charge, and the layer was put at the interface by hand. The potentials have no explicit long-range electrostatics. PET-MAD's energies favour large dipoles more than r²SCAN's do, so it probably exaggerates differences between layers. The slab's free faces can set its gap. The melt's height is fixed by an assumed volume for each oxide, which the added thickness mostly repeats.", "note": "This is one small glass. Its step scatters from glass to glass by 0.6 to 1.2 V, depending on the layer, so only the mean of many is a prediction. A state's shares are as the DFT code divides it among the atoms, and another division would give other shares.", "zero_of_the_shifts": "The blank only adds HfO₂ to HfO₂, which should shift nothing, yet its vacuum step lies 0.26 ± 0.05 V from that of the stack with no layer, for an unknown cause. So the zero of these shifts is unsure by about that much, and those from the blank were mostly more negative than the measured ones.", "threshold_shift_of_all_cells_V": {"mean": -0.522, "standard_error": 0.074, "cells": 123, "mean_from_the_stack_with_no_layer": -0.273}, "r2SCAN": {"vacuum_step_hafnia_less_silica_eV": -0.2, "slab_gap_eV": 2.479, "highest_filled_state_shares": {"Si": 0.0, "O": 0.95, "Hf": 0.04, "Sn": 0.0, "Ca": 0.0}, "lowest_empty_state_shares": {"Si": 0.02, "O": 0.59, "Hf": 0.03, "Sn": 0.34, "Ca": 0.02}, "threshold_shift_V": -1.048, "largest_force_left_eV_per_angstrom": 0.045, "dopants": {"Ca": {"effective_coordination_number": 4.94, "oxygen_bond_angstrom": 2.337, "share_of_its_oxygens_on_Si": 0.32, "share_of_its_oxygens_on_Hf": 0.55}, "Sn": {"effective_coordination_number": 5.0, "oxygen_bond_angstrom": 2.034, "share_of_its_oxygens_on_Si": 0.24, "share_of_its_oxygens_on_Hf": 0.65}}, "Si_O_Si_bridges": 46, "oxygens_on_one_Si": 5, "O_O_bonds": 0}, "structure_from_the_learned_potentials": {"cell_angstrom": [10.5, 10.5, 29.0], "elements": "Si O O O O O O Si O Si O O Si O Si Si O O O O O O O Si O Si Si Si O Si O O Si O Si O O O Si Si O O O O O O Si Si O O O O O O Si Si O O O O O Si Si O O O O Si O Si O Si Hf O O Hf O O Hf Hf Hf O O Hf O O Hf O O O O O O Hf Hf O O Hf O O O O O O O O Hf O O Hf O O Hf Hf O O Hf O O O O O O Hf O Hf O O O Hf O O O Hf Hf Hf Hf O O O O O Hf Hf O Sn O O Ca O O Ca O Ca O Sn O O Sn Ca O Sn O O", "tags": "11101010101011101001100101010110001111101001011000011100110100110100000121111222111222112121221211121112111222122122121122212111121221212121222211111111111111111111", "positions_angstrom": [[8.545, 3.742, 11.599], [4.586, 2.676, 11.981], [10.124, 5.621, 14.646], [4.388, 4.452, 6.127], [2.66, 0.897, 12.247], [7.135, 4.186, 6.059], [2.12, 3.43, 11.512], [8.097, 5.47, 6.435], [8.154, 2.192, 11.8], [2.338, 1.19, 5.871], [6.588, 1.343, 9.847], [5.652, 2.505, 7.504], [5.696, 7.527, 9.73], [6.993, 6.564, 9.927], [5.64, 7.28, 14.283], [0.326, 8.301, 8.496], [8.338, 8.55, 12.094], [5.387, 7.601, 8.104], [7.51, 8.94, 7.038], [8.891, 10.451, 10.599], [2.254, 6.396, 11.87], [2.685, 3.723, 7.839], [7.8, 0.941, 7.628], [0.878, 3.853, 10.508], [9.202, 10.196, 5.482], [7.681, 0.876, 10.971], [0.176, 9.542, 5.814], [1.127, 6.819, 10.699], [9.549, 5.746, 5.734], [3.257, 2.214, 11.345], [3.116, 8.793, 12.1], [5.148, 8.707, 5.842], [6.307, 1.23, 8.276], [0.181, 9.492, 7.428], [1.916, 9.857, 12.397], [4.505, 6.636, 13.219], [9.559, 8.447, 9.464], [4.388, 6.992, 10.539], [7.344, 5.213, 9.138], [5.132, 10.328, 6.099], [7.06, 6.58, 14.615], [1.743, 5.409, 5.899], [5.978, 4.854, 8.34], [0.958, 5.357, 9.971], [0.517, 6.892, 7.706], [3.268, 1.832, 9.754], [3.655, 7.243, 11.97], [0.481, 6.482, 6.132], [0.49, 7.967, 5.346], [2.345, 2.781, 5.413], [3.814, 0.568, 5.553], [6.115, 8.829, 10.627], [1.561, 7.973, 9.603], [10.172, 3.853, 11.614], [2.765, 4.144, 6.268], [6.256, 7.944, 6.774], [7.907, 4.147, 10.196], [6.011, 8.623, 13.407], [8.501, 5.274, 8.01], [6.775, 0.222, 12.192], [6.557, 0.323, 5.436], [7.849, 10.387, 6.367], [6.821, 9.082, 12.098], [0.531, 9.738, 11.622], [1.267, 0.123, 5.241], [0.86, 2.741, 9.353], [5.297, 0.058, 7.724], [2.272, 2.344, 8.584], [1.971, 1.234, 7.454], [5.749, 4.013, 6.95], [7.004, 6.656, 6.155], [9.62, 8.896, 11.077], [9.936, 2.25, 23.323], [4.577, 0.438, 19.592], [7.142, 3.896, 20.076], [0.524, 5.895, 19.66], [9.839, 0.343, 19.685], [3.539, 3.999, 23.75], [2.096, 7.498, 22.228], [4.687, 5.747, 23.316], [2.8, 3.962, 18.222], [3.944, 9.12, 17.95], [1.317, 9.53, 17.97], [9.935, 5.75, 23.332], [5.936, 5.748, 21.731], [5.978, 0.497, 23.698], [0.31, 2.136, 19.688], [1.84, 4.032, 20.012], [8.787, 7.501, 23.759], [6.722, 2.568, 17.815], [8.79, 0.506, 23.758], [8.927, 3.662, 16.094], [8.788, 3.998, 23.754], [4.685, 9.245, 23.322], [0.469, 9.161, 19.742], [0.686, 9.243, 21.747], [1.575, 2.17, 18.047], [8.43, 4.027, 18.369], [9.538, 2.332, 18.051], [0.73, 4.001, 23.696], [6.933, 7.45, 20.102], [2.556, 0.288, 16.238], [9.779, 5.61, 17.886], [3.214, 9.246, 21.934], [9.807, 7.579, 19.546], [9.974, 8.002, 16.416], [3.673, 7.238, 17.188], [8.466, 2.251, 21.934], [0.73, 0.5, 23.696], [7.352, 7.5, 22.225], [4.162, 4.888, 16.906], [3.538, 7.498, 23.749], [9.937, 9.249, 23.334], [5.89, 5.63, 19.625], [8.465, 9.252, 21.947], [3.21, 5.748, 21.933], [0.848, 9.436, 16.035], [0.693, 2.249, 21.741], [4.666, 7.061, 18.974], [7.058, 0.726, 20.071], [0.684, 5.752, 21.745], [3.217, 2.247, 21.94], [5.979, 4.004, 23.697], [5.675, 2.169, 19.628], [3.539, 0.496, 23.753], [5.591, 9.033, 19.419], [4.546, 4.056, 19.517], [9.827, 4.048, 19.87], [1.894, 0.527, 20.078], [7.353, 0.501, 22.23], [1.776, 7.53, 20.194], [8.464, 5.751, 21.944], [5.978, 7.494, 23.693], [0.52, 6.194, 16.4], [7.35, 4.001, 22.225], [2.982, 0.413, 18.287], [4.685, 2.248, 23.329], [10.361, 7.343, 11.515], [5.939, 2.254, 21.746], [1.98, 5.983, 18.093], [0.729, 7.5, 23.706], [5.939, 9.244, 21.74], [2.101, 3.998, 22.224], [2.102, 0.497, 22.226], [2.017, 7.546, 15.959], [0.18, 2.519, 16.308], [10.176, 0.575, 16.061], [6.86, 9.25, 18.014], [8.194, 0.524, 18.111], [7.916, 4.449, 12.862], [1.239, 2.493, 14.445], [8.2, 7.461, 17.947], [1.704, 9.965, 14.016], [6.2, 2.372, 13.307], [4.523, 2.06, 14.884], [2.755, 1.239, 14.551], [4.892, 7.541, 15.673], [7.043, 5.485, 17.963], [5.303, 3.264, 16.465], [1.267, 4.582, 13.486], [6.474, 3.835, 15.009], [8.164, 4.964, 14.763], [1.348, 4.198, 16.452], [4.082, 2.236, 17.779]]}, "structure_after_r2SCAN": {"cell_angstrom": [10.5, 10.5, 29.0], "elements": "Si O O O O O O Si O Si O O Si O Si Si O O O O O O O Si O Si Si Si O Si O O Si O Si O O O Si Si O O O O O O Si Si O O O O O O Si Si O O O O O Si Si O O O O Si O Si O Si Hf O O Hf O O Hf Hf Hf O O Hf O O Hf O O O O O O Hf Hf O O Hf O O O O O O O O Hf O O Hf O O Hf Hf O O Hf O O O O O O Hf O Hf O O O Hf O O O Hf Hf Hf Hf O O O O O Hf Hf O Sn O O Ca O O Ca O Ca O Sn O O Sn Ca O Sn O O", "tags": "11101010101011101001100101010110001111101001011000011100110100110100000121111222111222112121221211121112111222122122121122212111121221212121222211111111111111111111", "positions_angstrom": [[8.517, 3.775, 11.59], [4.628, 2.703, 11.873], [9.866, 5.83, 14.519], [4.388, 4.452, 6.127], [2.608, 0.976, 12.217], [7.135, 4.186, 6.059], [2.13, 3.485, 11.508], [8.097, 5.47, 6.435], [8.144, 2.226, 11.817], [2.338, 1.19, 5.871], [6.572, 1.392, 9.837], [5.652, 2.505, 7.504], [5.673, 7.544, 9.733], [6.952, 6.556, 9.943], [5.474, 7.457, 14.276], [0.326, 8.301, 8.496], [8.288, 8.61, 12.074], [5.387, 7.601, 8.104], [7.51, 8.94, 7.038], [8.828, 10.482, 10.553], [2.193, 6.464, 11.872], [2.685, 3.723, 7.839], [7.8, 0.941, 7.628], [0.868, 3.877, 10.528], [9.202, 10.196, 5.482], [7.651, 0.933, 10.97], [0.176, 9.542, 5.814], [1.071, 6.849, 10.703], [9.549, 5.746, 5.734], [3.257, 2.266, 11.317], [3.046, 8.874, 12.085], [5.148, 8.707, 5.842], [6.307, 1.23, 8.276], [0.181, 9.492, 7.428], [1.835, 9.938, 12.343], [4.416, 6.732, 13.208], [9.53, 8.455, 9.43], [4.343, 7.055, 10.535], [7.338, 5.219, 9.139], [5.132, 10.328, 6.099], [6.885, 6.788, 14.68], [1.743, 5.409, 5.899], [5.978, 4.854, 8.34], [0.916, 5.384, 9.985], [0.517, 6.892, 7.706], [3.262, 1.829, 9.741], [3.581, 7.324, 11.949], [0.481, 6.482, 6.132], [0.49, 7.967, 5.346], [2.345, 2.781, 5.413], [3.814, 0.568, 5.553], [6.097, 8.868, 10.583], [1.541, 7.99, 9.604], [10.144, 3.887, 11.618], [2.765, 4.144, 6.268], [6.256, 7.944, 6.774], [7.912, 4.134, 10.16], [5.898, 8.737, 13.344], [8.501, 5.274, 8.01], [6.733, 0.28, 12.17], [6.557, 0.323, 5.436], [7.849, 10.387, 6.367], [6.77, 9.148, 12.063], [0.488, 9.799, 11.509], [1.267, 0.123, 5.241], [0.866, 2.766, 9.361], [5.297, 0.058, 7.724], [2.272, 2.344, 8.584], [1.971, 1.234, 7.454], [5.749, 4.013, 6.95], [7.004, 6.656, 6.155], [9.567, 8.941, 11.038], [9.531, 2.528, 23.189], [4.206, 0.708, 19.481], [6.766, 4.16, 19.939], [0.151, 6.162, 19.521], [9.464, 0.609, 19.543], [3.133, 4.276, 23.615], [1.69, 7.775, 22.094], [4.281, 6.024, 23.181], [2.469, 4.231, 18.089], [3.613, 9.376, 17.838], [0.97, 9.792, 17.849], [9.529, 6.027, 23.197], [5.531, 6.026, 21.596], [5.573, 0.774, 23.563], [-0.043, 2.394, 19.558], [1.466, 4.287, 19.858], [8.381, 7.778, 23.624], [6.39, 2.829, 17.676], [8.384, 0.784, 23.623], [8.643, 3.794, 15.915], [8.382, 4.275, 23.619], [4.28, 9.522, 23.187], [0.071, 9.42, 19.605], [0.28, 9.52, 21.612], [1.237, 2.445, 17.883], [8.081, 4.273, 18.248], [9.209, 2.591, 17.923], [0.324, 4.278, 23.562], [6.558, 7.722, 19.956], [2.268, 0.502, 16.14], [9.434, 5.83, 17.708], [2.808, 9.524, 21.8], [9.426, 7.84, 19.342], [9.659, 8.246, 16.264], [3.351, 7.493, 17.065], [8.06, 2.528, 21.8], [0.324, 0.777, 23.562], [6.946, 7.777, 22.09], [3.82, 5.16, 16.726], [3.132, 7.775, 23.614], [9.531, 9.526, 23.199], [5.545, 5.905, 19.496], [8.059, 9.529, 21.812], [2.805, 6.025, 21.798], [0.534, 9.668, 15.912], [0.287, 2.526, 21.606], [4.296, 7.306, 18.851], [6.683, 0.996, 19.917], [0.279, 6.03, 21.61], [2.811, 2.524, 21.805], [5.574, 4.282, 23.562], [5.312, 2.433, 19.496], [3.133, 0.773, 23.618], [5.245, 9.305, 19.289], [4.183, 4.339, 19.349], [9.447, 4.322, 19.752], [1.509, 0.821, 19.939], [6.947, 0.778, 22.095], [1.377, 7.794, 20.047], [8.058, 6.028, 21.809], [5.572, 7.772, 23.558], [0.208, 6.449, 16.266], [6.944, 4.278, 22.09], [2.638, 0.665, 18.177], [4.279, 2.525, 23.194], [10.307, 7.396, 11.502], [5.533, 2.532, 21.611], [1.636, 6.226, 17.954], [0.323, 7.777, 23.572], [5.534, 9.521, 21.605], [1.695, 4.275, 22.089], [1.696, 0.774, 22.091], [1.717, 7.793, 15.829], [-0.099, 2.731, 16.183], [9.868, 0.807, 15.908], [6.504, 9.514, 17.872], [7.832, 0.795, 17.96], [7.8, 4.524, 12.781], [1.008, 2.616, 14.341], [7.826, 7.708, 17.718], [1.512, 10.094, 13.93], [6.12, 2.441, 13.331], [4.271, 2.269, 14.778], [2.537, 1.395, 14.454], [4.658, 7.803, 15.603], [6.69, 5.728, 17.824], [4.987, 3.546, 16.336], [1.136, 4.726, 13.592], [6.178, 4.088, 14.879], [7.933, 5.141, 14.653], [1.062, 4.45, 16.212], [3.758, 2.497, 17.638]]}, "run_times": ["melt and quench of 2 cells with the learned potential PET-MAD, 64 runs (164 atoms): 2,916 to 5,098 s each on 4 vCPUs (AMD EPYC, Intel Xeon).", "r²SCAN relaxation, 128 runs (164 atoms): 119 to 1,020 s each on 16 vCPUs (AMD EPYC, Intel Xeon).", "HSE06 single point, 2 runs (164 atoms): 821 to 843 s each on 16 vCPUs (Intel Xeon)."]}